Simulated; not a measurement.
{"material": "NiAl(110) on MoB(110) (α-MoB structure)", "family": "metal films on borides", "design": {"metal": "NiAl(110)", "substrate": "MoB(110)"}, "interface": "NiAl(110) on MoB(110) (α-MoB structure)", "metal_structure": "caesium chloride", "model": "A clean film on a clean face, at 0 K. It is strained to a common cell with at least six of its atoms to a layer, and never to a smaller one or a multiple of that, even where the two lattices match, so it usually meets the face at many different sites. The work of adhesion is the work to part them, or twice the metal's surface energy if that is less. The contact angle follows from it by the Young–Dupré equation.", "method": "r²SCAN+rVV10 with PAW at 450 eV, in the DFT code. The learned potential PET-MAD searched for the face's reconstruction and the film's placing, and DFT relaxed the lowest that it found, with the ceramic's lower half held and the film's outer layers rigid. There is no dipole correction. Each material's crystal and surface energy, and an insulator's band edges, were calculated once beforehand, and aren't among this design's timed runs.", "check_against_measurements": {"summary": "The work of adhesion was compared with published wetting, mostly read at second hand (Samsonov 1973, Passerone 2006 and 2007, and others). Nearly all is of liquid drops, whose works were divided by 0.78, the median ratio of the liquids' measured tensions to the calculated surface energies. On 18 pairs, changes were 1.21 J/m² off, against 1.36 for predicting none. All 18 were calculated to wet fully, though 13 were measured at over 90°, perhaps on oxidised faces. Each value is then twice the metal's surface energy, whatever the substrate. With one disputed pair, Cu on TiB₂, the method is no better than predicting no change. The height is unchecked. Those pairs are all on TiB₂, ZrB₂ and HfB₂, so the other borides are unchecked, as are films of Sb, Bi and compounds.", "properties": {"work of adhesion": {"bar": "missed, with an error in a change of 1.21 J/m² where at most 0.45 was allowed, and 55% of signs right where 80% were needed", "least_change_taken_as_resolved": "1.3 J/m²"}}}, "known_limit": "The work to part is the strained film's, while the metal's surface energy is the unstrained one. The contact angle, the cap on the work of adhesion and any interface energy therefore mix the two, and may be biased where the strain changes the film's area by over 5%, as it does in this cell. The size of that bias wasn't calculated.", "warnings": ["The film is perfectly ordered, and none of its elements is let gather at a face. Its contact angle is only formal."], "caution": "Some of these results are doubtful; see the notes after them.", "work_of_adhesion_J_per_m2": 3.42, "work_to_part_J_per_m2": 3.42, "work_to_part_before_sides_relax_J_per_m2": 4.97, "work_to_part_by_PET_MAD_J_per_m2": 2.81, "given_back_as_sides_relax_J_per_m2": {"film": 1.24, "ceramic": 0.31}, "contact_angle_degrees": 45, "metal_surface_energy_J_per_m2": 2.0, "ceramic_surface_energy_mean_of_both_faces_J_per_m2": 3.14, "first_layer_above_highest_ceramic_atom_angstrom": 1.53, "first_layer_to_nearest_ceramic_atom": {"Al–Mo": {"least_angstrom": 2.55, "mean_angstrom": 2.73, "film_atoms": 9, "film_atoms_near_the_least": 9, "near_means_within_angstrom": 0.35}, "Al–B": {"least_angstrom": 2.23, "mean_angstrom": 2.37, "film_atoms": 9, "film_atoms_near_the_least": 8, "near_means_within_angstrom": 0.35}, "Ni–Mo": {"least_angstrom": 2.47, "mean_angstrom": 2.61, "film_atoms": 9, "film_atoms_near_the_least": 9, "near_means_within_angstrom": 0.35}, "Ni–B": {"least_angstrom": 2.0, "mean_angstrom": 2.13, "film_atoms": 9, "film_atoms_near_the_least": 9, "near_means_within_angstrom": 0.35}}, "in_the_top_angstrom_of_a_cell_of_the_bare_face": "4 B and 2 Mo", "area_angstrom2": 111.7, "film_principal_strains": [0.061, 0.0137], "angle_as_laid_between_film_shortest_in_plane_bond_and_face_shortest_repeat_degrees": 21.0, "k_mesh": [3, 2, 1], "crystals": ["MoB is indexed in I41/amd, with a = 3.111 Å, c = 16.931 Å, as DFT relaxed it. It started from the Crystallography Open Database's entry 9008953, which PET-MAD relaxed first.", "NiAl is indexed in Pm-3m, with a = 2.857 Å, as DFT relaxed it. It started from the Crystallography Open Database's entry 9008802, which PET-MAD relaxed first."], "structure_relaxed_by_PET_MAD": {"cell_angstrom": [[-7.64, -4.259, 0.0], [3.32, -12.776, 0.0], [0.0, 0.0, 26.583]], "elements": ["Mo", "Mo", "Mo", "Mo", "Mo", "Mo", "B", "B", "B", "B", "B", "B", "Mo", "Mo", "Mo", "Mo", "Mo", "Mo", "B", "B", "B", "B", "B", "B", "Mo", "Mo", "Mo", "Mo", "Mo", "Mo", "B", "B", "B", "B", "B", "B", "Mo", "Mo", "Mo", "Mo", "Mo", "Mo", "B", "B", "B", "B", "B", "B", "Mo", "Mo", "Mo", "Mo", "Mo", "Mo", "B", "B", "B", "B", "B", "B", "Mo", "Mo", "Mo", "Mo", "Mo", "Mo", "B", "B", "B", "B", "B", "B", "Mo", "Mo", "Mo", "Mo", "Mo", "Mo", "B", "B", "B", "B", "B", "B", "Mo", "Mo", "Mo", "Mo", "Mo", "Mo", "B", "B", "B", "B", "B", "B", "Al", "Al", "Al", "Al", "Al", "Al", "Al", "Al", "Al", "Ni", "Ni", "Ni", "Ni", "Ni", "Ni", "Ni", "Ni", "Ni", "Al", "Al", "Al", "Al", "Al", "Al", "Al", "Al", "Al", "Ni", "Ni", "Ni", "Ni", "Ni", "Ni", "Ni", "Ni", "Ni", "Al", "Al", "Al", "Al", "Al", "Al", "Al", "Al", "Al", "Ni", "Ni", "Ni", "Ni", "Ni", "Ni", "Ni", "Ni", "Ni", "Al", "Al", "Al", "Al", "Al", "Al", "Al", "Al", "Al", "Ni", "Ni", "Ni", "Ni", "Ni", "Ni", "Ni", "Ni", "Ni"], "positions_angstrom": [[-3.82, -5.542, 5.65], [-1.606, -14.059, 5.65], [-2.713, -9.8, 5.65], [-1.606, -7.235, 5.649], [-2.713, -2.976, 5.649], [-0.499, -11.494, 5.649], [-1.502, -4.918, 5.5], [0.711, -13.436, 5.5], [-0.396, -9.177, 5.5], [-3.923, -7.859, 5.5], [-5.03, -3.6, 5.5], [-2.816, -12.118, 5.5], [-5.914, -7.217, 6.621], [-3.701, -15.734, 6.621], [-4.807, -11.476, 6.621], [0.487, -5.56, 6.621], [-0.62, -1.301, 6.621], [1.594, -9.819, 6.621], [0.523, -7.842, 6.202], [-0.584, -3.583, 6.202], [1.63, -12.1, 6.202], [-5.947, -4.935, 6.207], [-3.733, -13.452, 6.207], [-4.84, -9.194, 6.207], [-3.262, -7.685, 7.715], [-4.369, -3.427, 7.715], [-2.156, -11.944, 7.715], [-2.164, -5.091, 7.715], [0.049, -13.609, 7.715], [-1.057, -9.35, 7.715], [-0.888, -7.054, 7.713], [-1.995, -2.796, 7.713], [0.218, -11.313, 7.713], [-4.539, -5.722, 7.712], [-2.326, -14.239, 7.712], [-3.433, -9.981, 7.712], [-6.494, -5.098, 8.771], [-4.28, -13.615, 8.771], [-5.387, -9.356, 8.771], [1.068, -7.679, 8.771], [-0.039, -3.42, 8.771], [2.174, -11.937, 8.771], [-0.167, -5.726, 8.771], [-1.274, -1.468, 8.771], [0.94, -9.985, 8.771], [-5.26, -7.05, 8.771], [-3.046, -15.567, 8.771], [-4.153, -11.309, 8.771], [-3.837, -5.542, 9.906], [-1.637, -14.066, 9.916], [-2.741, -9.808, 9.912], [-1.578, -7.23, 9.916], [-2.689, -2.973, 9.91], [-0.474, -11.488, 9.912], [-1.45, -4.93, 9.92], [0.753, -13.448, 9.934], [-0.34, -9.181, 9.919], [-3.96, -7.849, 9.935], [-5.08, -3.59, 9.922], [-2.874, -12.118, 9.92], [-5.945, -7.209, 10.938], [-3.727, -15.733, 10.99], [-4.844, -11.476, 10.987], [0.519, -5.569, 10.973], [-0.579, -1.301, 10.958], [1.63, -9.819, 10.985], [0.371, -7.866, 10.973], [-0.735, -3.616, 10.954], [1.477, -12.135, 10.968], [-5.794, -4.902, 10.955], [-3.589, -13.434, 10.972], [-4.691, -9.161, 10.969], [-3.288, -7.654, 12.135], [-4.403, -3.418, 12.14], [-2.213, -11.937, 12.112], [-2.125, -5.109, 12.132], [0.078, -13.636, 12.133], [-1.011, -9.362, 12.109], [-0.937, -7.065, 12.21], [-2.012, -2.816, 12.146], [0.208, -11.328, 12.116], [-4.518, -5.709, 12.144], [-2.278, -14.234, 12.219], [-3.432, -9.963, 12.127], [-6.539, -5.087, 13.031], [-4.304, -13.592, 13.073], [-5.47, -9.286, 13.047], [1.088, -7.699, 13.073], [0.039, -3.427, 13.01], [2.233, -12.003, 13.05], [-0.177, -5.803, 13.302], [-1.214, -1.549, 13.22], [1.007, -10.046, 13.269], [-5.313, -6.977, 13.185], [-3.051, -15.491, 13.306], [-4.238, -11.24, 13.282], [0.405, -4.613, 15.249], [-2.01, -6.05, 14.883], [-0.509, -9.331, 14.901], [0.897, -13.433, 14.953], [-4.338, -7.853, 14.999], [-2.73, -11.96, 14.912], [-1.275, -15.506, 14.878], [2.197, -8.519, 15.336], [-3.799, -16.586, 15.26], [-0.28, -1.873, 15.086], [-2.426, -3.066, 14.118], [0.096, -7.002, 15.27], [1.721, -10.857, 15.221], [-4.095, -5.484, 14.115], [-2.872, -9.746, 14.033], [-0.379, -11.534, 14.012], [-5.021, -10.409, 15.227], [-3.327, -14.287, 15.289], [-0.743, -2.968, 17.114], [-3.308, -4.327, 16.917], [-1.39, -8.002, 17.054], [0.552, -11.835, 17.081], [-5.898, -5.741, 16.874], [-3.787, -9.535, 17.069], [-1.851, -13.382, 17.046], [1.296, -6.648, 17.203], [-4.563, -14.717, 17.198], [-5.964, -8.297, 17.126], [-1.035, -5.522, 17.091], [0.761, -9.267, 17.102], [2.734, -13.142, 17.146], [-3.627, -6.78, 17.012], [-1.618, -10.673, 16.932], [0.35, -14.608, 16.991], [-4.007, -12.097, 17.096], [-2.244, -15.884, 17.082], [0.237, -4.793, 19.062], [-2.309, -6.213, 19.062], [-0.354, -9.998, 19.062], [1.602, -13.784, 19.062], [-4.856, -7.632, 19.062], [-2.9, -11.418, 19.062], [-0.944, -15.203, 19.062], [2.193, -8.579, 19.062], [-3.491, -16.623, 19.062], [0.533, -2.19, 19.062], [-2.014, -3.61, 19.062], [-0.058, -7.396, 19.062], [1.898, -11.181, 19.062], [-4.56, -5.03, 19.062], [-2.605, -8.815, 19.062], [-0.649, -12.601, 19.062], [-5.151, -10.235, 19.062], [-3.196, -14.02, 19.062], [-0.74, -2.9, 21.083], [-3.287, -4.32, 21.083], [-1.331, -8.105, 21.083], [0.624, -11.891, 21.083], [-5.834, -5.739, 21.083], [-3.878, -9.525, 21.083], [-1.922, -13.31, 21.083], [1.215, -6.686, 21.083], [-4.469, -14.73, 21.083], [-6.129, -8.342, 21.083], [-1.036, -5.503, 21.083], [0.92, -9.288, 21.083], [2.876, -13.074, 21.083], [-3.582, -6.922, 21.083], [-1.627, -10.708, 21.083], [0.329, -14.494, 21.083], [-4.174, -12.128, 21.083], [-2.218, -15.913, 21.083]]}, "structure_relaxed_by_DFT": {"cell_angstrom": [[-7.64, -4.259, 0.0], [3.32, -12.776, 0.0], [0.0, 0.0, 26.583]], "elements": ["Mo", "Mo", "Mo", "Mo", "Mo", "Mo", "B", "B", "B", "B", "B", "B", "Mo", "Mo", "Mo", "Mo", "Mo", "Mo", "B", "B", "B", "B", "B", "B", "Mo", "Mo", "Mo", "Mo", "Mo", "Mo", "B", "B", "B", "B", "B", "B", "Mo", "Mo", "Mo", "Mo", "Mo", "Mo", "B", "B", "B", "B", "B", "B", "Mo", "Mo", "Mo", "Mo", "Mo", "Mo", "B", "B", "B", "B", "B", "B", "Mo", "Mo", "Mo", "Mo", "Mo", "Mo", "B", "B", "B", "B", "B", "B", "Mo", "Mo", "Mo", "Mo", "Mo", "Mo", "B", "B", "B", "B", "B", "B", "Mo", "Mo", "Mo", "Mo", "Mo", "Mo", "B", "B", "B", "B", "B", "B", "Al", "Al", "Al", "Al", "Al", "Al", "Al", "Al", "Al", "Ni", "Ni", "Ni", "Ni", "Ni", "Ni", "Ni", "Ni", "Ni", "Al", "Al", "Al", "Al", "Al", "Al", "Al", "Al", "Al", "Ni", "Ni", "Ni", "Ni", "Ni", "Ni", "Ni", "Ni", "Ni", "Al", "Al", "Al", "Al", "Al", "Al", "Al", "Al", "Al", "Ni", "Ni", "Ni", "Ni", "Ni", "Ni", "Ni", "Ni", "Ni", "Al", "Al", "Al", "Al", "Al", "Al", "Al", "Al", "Al", "Ni", "Ni", "Ni", "Ni", "Ni", "Ni", "Ni", "Ni", "Ni"], "positions_angstrom": [[-3.82, -5.542, 5.65], [-1.606, -14.059, 5.65], [-2.713, -9.8, 5.65], [-1.606, -7.235, 5.649], [-2.713, -2.976, 5.649], [-0.499, -11.494, 5.649], [-1.502, -4.918, 5.5], [0.711, -13.436, 5.5], [-0.396, -9.177, 5.5], [-3.923, -7.859, 5.5], [-5.03, -3.6, 5.5], [-2.816, -12.118, 5.5], [-5.914, -7.217, 6.621], [-3.701, -15.734, 6.621], [-4.807, -11.476, 6.621], [0.487, -5.56, 6.621], [-0.62, -1.301, 6.621], [1.594, -9.819, 6.621], [0.523, -7.842, 6.202], [-0.584, -3.583, 6.202], [1.63, -12.1, 6.202], [-5.947, -4.935, 6.207], [-3.733, -13.452, 6.207], [-4.84, -9.194, 6.207], [-3.262, -7.685, 7.715], [-4.369, -3.427, 7.715], [-2.156, -11.944, 7.715], [-2.164, -5.091, 7.715], [0.049, -13.609, 7.715], [-1.057, -9.35, 7.715], [-0.888, -7.054, 7.713], [-1.995, -2.796, 7.713], [0.218, -11.313, 7.713], [-4.539, -5.722, 7.712], [-2.326, -14.239, 7.712], [-3.433, -9.981, 7.712], [-6.494, -5.098, 8.771], [-4.28, -13.615, 8.771], [-5.387, -9.356, 8.771], [1.068, -7.679, 8.771], [-0.039, -3.42, 8.771], [2.174, -11.937, 8.771], [-0.167, -5.726, 8.771], [-1.274, -1.468, 8.771], [0.94, -9.985, 8.771], [-5.26, -7.05, 8.771], [-3.046, -15.567, 8.771], [-4.153, -11.309, 8.771], [-3.834, -5.539, 9.894], [-1.635, -14.059, 9.903], [-2.735, -9.802, 9.901], [-1.584, -7.238, 9.903], [-2.694, -2.976, 9.897], [-0.48, -11.493, 9.901], [-1.453, -4.927, 9.911], [0.755, -13.449, 9.924], [-0.34, -9.181, 9.902], [-3.962, -7.844, 9.927], [-5.082, -3.591, 9.911], [-2.876, -12.115, 9.902], [-5.949, -7.198, 10.938], [-3.726, -15.742, 10.983], [-4.841, -11.475, 10.968], [0.511, -5.569, 10.968], [-0.577, -1.315, 10.952], [1.625, -9.82, 10.971], [0.37, -7.862, 10.959], [-0.734, -3.614, 10.954], [1.482, -12.132, 10.958], [-5.793, -4.906, 10.952], [-3.589, -13.44, 10.96], [-4.692, -9.163, 10.955], [-3.304, -7.645, 12.108], [-4.431, -3.392, 12.102], [-2.223, -11.91, 12.072], [-2.103, -5.134, 12.103], [0.086, -13.648, 12.098], [-1.006, -9.385, 12.074], [-0.925, -7.083, 12.207], [-2.012, -2.829, 12.145], [0.221, -11.335, 12.11], [-4.528, -5.694, 12.142], [-2.291, -14.215, 12.214], [-3.443, -9.956, 12.126], [-6.554, -5.079, 13.046], [-4.324, -13.59, 13.05], [-5.477, -9.274, 13.031], [1.107, -7.697, 13.05], [0.04, -3.435, 13.016], [2.235, -12.016, 13.043], [-0.191, -5.82, 13.306], [-1.252, -1.561, 13.198], [0.988, -10.049, 13.247], [-5.309, -6.972, 13.177], [-3.038, -15.466, 13.312], [-4.22, -11.235, 13.263], [0.477, -4.636, 15.227], [-1.977, -5.923, 14.84], [-0.512, -9.321, 14.841], [0.765, -13.459, 14.878], [-4.283, -7.839, 14.956], [-2.717, -11.952, 14.856], [-1.309, -15.608, 14.836], [2.207, -8.51, 15.32], [-3.814, -16.549, 15.239], [-0.382, -1.761, 15.045], [-2.458, -3.128, 14.127], [0.1, -7.009, 15.23], [1.726, -10.832, 15.158], [-4.097, -5.44, 14.12], [-2.857, -9.711, 14.034], [-0.407, -11.547, 13.999], [-5.013, -10.415, 15.176], [-3.318, -14.264, 15.248], [-0.709, -2.969, 17.031], [-3.293, -4.317, 16.835], [-1.405, -7.983, 16.973], [0.56, -11.807, 17.007], [-5.897, -5.743, 16.766], [-3.75, -9.559, 16.992], [-1.808, -13.383, 16.966], [1.317, -6.659, 17.143], [-4.561, -14.694, 17.137], [-5.91, -8.334, 17.081], [-1.011, -5.517, 17.046], [0.732, -9.243, 17.034], [2.723, -13.103, 17.103], [-3.634, -6.764, 16.974], [-1.598, -10.665, 16.834], [0.397, -14.612, 16.945], [-3.954, -12.104, 17.028], [-2.239, -15.864, 17.045], [0.253, -4.785, 18.984], [-2.294, -6.204, 18.984], [-0.338, -9.99, 18.984], [1.618, -13.775, 18.984], [-4.84, -7.624, 18.984], [-2.885, -11.409, 18.984], [-0.929, -15.195, 18.984], [2.208, -8.57, 18.984], [-3.476, -16.614, 18.984], [0.548, -2.182, 18.984], [-1.998, -3.602, 18.984], [-0.043, -7.387, 18.984], [1.913, -11.173, 18.984], [-4.545, -5.021, 18.984], [-2.589, -8.807, 18.984], [-0.634, -12.592, 18.984], [-5.136, -10.226, 18.984], [-3.18, -14.012, 18.984], [-0.725, -2.892, 21.004], [-3.272, -4.311, 21.004], [-1.316, -8.097, 21.004], [0.64, -11.882, 21.004], [-5.818, -5.731, 21.004], [-3.863, -9.516, 21.004], [-1.907, -13.302, 21.004], [1.231, -6.677, 21.004], [-4.454, -14.722, 21.004], [-6.114, -8.334, 21.004], [-1.02, -5.494, 21.004], [0.935, -9.28, 21.004], [2.891, -13.066, 21.004], [-3.567, -6.914, 21.004], [-1.612, -10.7, 21.004], [0.344, -14.485, 21.004], [-4.158, -12.119, 21.004], [-2.202, -15.905, 21.004]]}, "notes_on_the_results": {"warnings": ["The first layer's atoms have moved sideways against one another by 0.6 Å in rms, so that layer has turned or rearranged under the rest of the film, and the results are for that structure. In PET-MAD this placing takes 2.81 J/m² to part, against a median of 2.65 for all 16."]}, "run_times": ["search of a film's placings with PET-MAD (168 atoms): 141 s on 16 vCPUs (AMD EPYC).", "r²SCAN+rVV10 relaxation of a slab, 5 runs (72 to 168 atoms): 80 to 924 s each on 16 vCPUs (AMD EPYC)."]}